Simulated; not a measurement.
{"material": "P6₃/mmc Ho(0001) on Pm-3m TiTc(110)", "family": "joints between two conductors", "design": {"substrate": "TiTc", "film": "Ho", "fit": 1}, "method": "One abrupt interface between two stoichiometric slabs in vacuum, at 0 K, with the film strained to the substrate. Indices are on the axes of each space group's standard setting. Each crystal was relaxed beforehand in r²SCAN+rVV10 in VASP. The learned potential PET-MAD ranked its faces and endings, and with D3 chose the arrangement, and but for magnetic metals and some other magnets set the film's thinning and inner displacements and each slab's far face, which DFT holds as they are. r²SCAN+rVV10 in our DFT code (PAW, 480 eV, dipole correction) relaxed up to 6 Å on each side of the interface, and the same atoms of each slab alone, for up to three pairs of endings. The values are those of the pair with the highest work of separation less the cost of its two cuts, which is the potential's less what the bare slabs gain in DFT.", "check_against_measurements": {"summary": "The works were compared with published values for 30 pairs. The 6 pairs of solid elements, whose values rest on estimated surface energies, were 0.27 J/m² off (root mean square), but the 24 of a metal on a carbide, nitride or boride, mostly measured as liquid drops and then raised by 28% (the median by which the solid metals' calculated surface energies exceed their liquids' measured surface tensions), were 1.3 J/m² too high on average, and their differences hardly beat predicting none (1.15 against 1.26 J/m²). The work functions of 41 faces, nearly all of elements, were 0.31 eV off, and 0.11 eV too low on average. Works between other compounds, and the distance, are unchecked. About a fifth of the library was added after this comparison: most of its magnets, ordered alloys and semimetals, every crystal of over 24 atoms, and those with Pr, Nd or a noble gas.", "properties": {"work of separation": {"bar": "missed, with an error in a change of 1.18 J/m², against a bar of 0.45 and 1.44 for predicting no change", "least_change_taken_as_resolved": "1.45 J/m²"}, "contact potential": {"bar": "missed, with an error in a change of 0.41 eV, against a bar of 0.30 and 0.82 for predicting no change", "least_change_taken_as_resolved": "0.45 eV"}}}, "known_limit": "Where our DFT code holds a lanthanide's 4f shell in the core, it uses pslibrary's PAW files with an added f projector. That projector was set by agreement with VASP, so a repeat in VASP isn't wholly independent.", "warnings": ["The 4f electrons of Ho are held in the core, as for a trivalent atom, by pslibrary's PAW files with an added f projector that was set by agreement with VASP.", "Nothing tests how far the two crystals would react in time, or whether this interface could be grown. Other faces, endings or oxygen contents can give very different values."], "substrate": {"formula": "TiTc", "space_group": "Pm-3m", "lattice_lengths_A": [3.088, 3.088, 3.088], "face": "(110)", "cells_in_the_ending": 1, "outer_planes_before_relaxing": "TiTc, TiTc at 2.2 Å", "on_the_relaxed_bare_face": "each element's outermost atom lies at a depth of 0.0 Å for Tc and 0.1 Å for Ti", "bare_work_function_eV": 4.64}, "film": {"formula": "Ho", "space_group": "P6_3/mmc", "lattice_lengths_A": [3.595, 3.595, 5.544], "face": "(0001)", "cells_in_the_ending": 1, "outer_planes_before_relaxing": "Ho, Ho at 2.8 Å", "note": "The lattice lengths are the unstrained crystal's, and the bare levels the strained film's.", "bare_work_function_eV": 3.43}, "fit": "5 cells of Ho(0001) on 4 of TiTc(110), with [1-100] along [001], in 53.9 Å² and 73 atoms; the film is strained by −0.8% and −2.8% in the plane and +1.5% along its normal", "values": {"work_of_separation_J_per_m2": 3.55, "shortest_distance_across_A": 2.87, "contact_potential_eV": -1.21}, "standard_errors": {}, "definitions": {"work_of_separation_J_per_m2": "The energy to part the interface into two relaxed slabs, with the film still strained.", "shortest_distance_across_A": "The shortest distance between an atom of the substrate and one of the film.", "contact_potential_eV": "The film's work function less the substrate's, on the bare faces that join."}, "search": ["the learned potential PET-MAD, with D3's dispersion, relaxed 32 placings, and has a work of separation of 3.62 J/m² for this one", "TiTc ends, before relaxing and in one cell of its face, in TiTc, TiTc at 2.2 Å", "Ho ends, before relaxing and in one cell of its face, in Ho, Ho at 2.8 Å", "the potential has no spin, and was given Y in place of Ho"], "other_endings": [], "bonding": "shortest distance across 2.87 Å (Ho–Ti, the film's atom first); contacts within 1.17 times their covalent radii and 0.7 Å of both atoms' shortest: Ho–Ti 11.1 per nm² at 2.87–3.42 Å, Ho–Tc 18.5 per nm² at 2.88–3.50 Å", "structure": {"cell_A": [[-6.176, 0.0, 0.0], [-3.088, -8.734, 0.0], [0.0, 0.0, 38.4]], "symbols": "Ti Tc Ti Tc Ti Tc Ti Tc Ti Tc Ti Tc Ti Tc Ti Tc Ti Tc Ti Tc Ti Tc Ti Tc Ti Tc Ti Tc Ti Tc Ti Tc Ti Tc Ti Tc Ti Tc Ti Tc Ti Tc Ti Tc Ti Tc Ti Tc Ho Ho Ho Ho Ho Ho Ho Ho Ho Ho Ho Ho Ho Ho Ho Ho Ho Ho Ho Ho Ho Ho Ho Ho Ho", "substrate_atoms": 48, "positions_from_the_learned_potential_A": [[-6.17, -2.19, 6.79], [-4.63, -4.37, 6.73], [-6.17, -4.37, 8.88], [-4.63, -2.18, 8.86], [-6.18, -2.18, 11.04], [-4.63, -4.37, 11.03], [-6.18, -4.37, 13.2], [-4.63, -2.18, 13.21], [-6.18, -2.21, 15.38], [-4.64, -4.37, 15.38], [-6.18, -4.44, 17.45], [-4.62, -2.18, 17.62], [-3.09, -2.19, 6.79], [-7.72, -4.37, 6.73], [-3.08, -4.37, 8.88], [-1.54, -2.18, 8.86], [-3.09, -2.18, 11.04], [-7.72, -4.37, 11.03], [-3.09, -4.36, 13.21], [-1.55, -2.18, 13.21], [-3.09, -2.15, 15.39], [-1.54, -4.37, 15.38], [-3.09, -4.29, 17.37], [-1.55, -2.18, 17.62], [-6.17, -6.56, 6.79], [-1.54, -0.0, 6.73], [-3.08, -0.0, 8.88], [-4.63, -6.55, 8.86], [-6.18, -6.55, 11.04], [-1.54, -0.0, 11.03], [-6.18, -8.73, 13.2], [-4.63, -6.55, 13.21], [-6.18, -6.54, 15.37], [-4.64, -8.72, 15.38], [-6.18, -8.63, 17.44], [-4.58, -6.55, 17.67], [-3.09, -6.56, 6.79], [-4.63, -0.0, 6.73], [-6.17, -0.0, 8.88], [-7.72, -6.55, 8.86], [-3.09, -6.55, 11.04], [-4.63, -0.0, 11.03], [-0.0, -0.0, 13.2], [-7.72, -6.55, 13.21], [-3.09, -6.55, 15.4], [-7.72, -8.73, 15.38], [-6.18, -0.1, 17.38], [-7.78, -6.55, 17.64], [-3.09, -1.22, 31.67], [-7.24, -8.2, 28.87], [-3.1, -1.21, 25.95], [-7.24, -8.2, 23.04], [-3.1, -1.35, 20.05], [-6.18, -2.97, 31.67], [-1.06, -1.21, 28.87], [-6.19, -2.96, 25.95], [-1.06, -1.2, 23.06], [-6.19, -2.83, 20.03], [-6.18, -6.46, 31.67], [-7.24, -4.71, 28.87], [-6.19, -6.45, 25.95], [-7.24, -4.7, 23.04], [-6.2, -6.47, 20.04], [-3.09, -4.72, 31.67], [-4.15, -2.96, 28.87], [-3.1, -4.71, 25.95], [-4.15, -2.96, 23.06], [-3.13, -4.76, 20.18], [-3.09, -8.21, 31.67], [-4.15, -6.45, 28.87], [-3.1, -8.2, 25.95], [-4.15, -6.45, 23.09], [-3.12, -8.12, 20.14]], "relaxed_positions_A": [[-6.17, -2.19, 6.79], [-4.63, -4.37, 6.73], [-6.17, -4.37, 8.88], [-4.63, -2.18, 8.86], [-6.18, -2.18, 11.04], [-4.63, -4.37, 11.03], [-6.18, -4.37, 13.18], [-4.64, -2.19, 13.22], [-6.18, -2.22, 15.38], [-4.64, -4.38, 15.4], [-6.18, -4.45, 17.45], [-4.63, -2.19, 17.63], [-3.09, -2.19, 6.79], [-7.72, -4.37, 6.73], [-3.08, -4.37, 8.88], [-1.54, -2.18, 8.86], [-3.09, -2.18, 11.04], [-7.72, -4.37, 11.03], [-3.09, -4.37, 13.2], [-1.55, -2.19, 13.22], [-3.1, -2.16, 15.39], [-1.55, -4.37, 15.4], [-3.08, -4.31, 17.4], [-1.55, -2.18, 17.63], [-6.17, -6.56, 6.79], [-1.54, -0.0, 6.73], [-3.08, -0.0, 8.88], [-4.63, -6.55, 8.86], [-6.18, -6.55, 11.04], [-1.54, -0.0, 11.03], [-6.18, -8.73, 13.19], [-4.64, -6.55, 13.22], [-6.18, -6.55, 15.36], [-4.64, -8.73, 15.39], [-6.19, -8.62, 17.43], [-4.6, -6.56, 17.67], [-3.09, -6.56, 6.79], [-4.63, -0.0, 6.73], [-6.17, -0.0, 8.88], [-7.72, -6.55, 8.86], [-3.09, -6.55, 11.04], [-4.63, -0.0, 11.03], [-0.0, -0.0, 13.2], [-7.72, -6.55, 13.22], [-3.1, -6.56, 15.4], [-7.72, -8.73, 15.39], [-6.18, -0.1, 17.38], [-7.77, -6.56, 17.67], [-3.04, -1.21, 31.49], [-7.19, -8.18, 28.69], [-3.05, -1.2, 25.77], [-7.23, -8.18, 22.99], [-3.05, -1.32, 20.05], [-6.13, -2.96, 31.49], [-1.01, -1.2, 28.69], [-6.14, -2.94, 25.77], [-1.07, -1.19, 22.99], [-6.14, -2.84, 20.05], [-6.13, -6.45, 31.49], [-7.19, -4.69, 28.69], [-6.14, -6.44, 25.77], [-7.22, -4.68, 22.99], [-6.16, -6.46, 20.08], [-3.04, -4.7, 31.49], [-4.1, -2.94, 28.69], [-3.05, -4.69, 25.77], [-4.15, -2.93, 23.01], [-3.08, -4.74, 20.24], [-3.04, -8.2, 31.49], [-4.1, -6.44, 28.69], [-3.05, -8.18, 25.77], [-4.14, -6.44, 23.06], [-3.07, -8.11, 20.16]], "largest_force_eV_per_A": 0.042}, "run_times": ["structure search with the learned potential PET-MAD and D3 (73 atoms): 85 s on 16 vCPUs (Intel Xeon).", "r²SCAN+rVV10 relaxation of a slab in our DFT code, 3 runs (25 to 73 atoms): 40 to 177 s each on 16 vCPUs (AMD EPYC, Intel Xeon).", "r²SCAN+rVV10 single point of a slab in our DFT code, 3 runs (25 to 73 atoms): 38 to 187 s each on 16 vCPUs (AMD EPYC)."]}